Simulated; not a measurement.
{"formula": "Tl3Zn2F7", "space_group": "I4/mmm", "property": "electric field gradients and quadrupole couplings", "method": {"name": "r²SCAN", "program": "dft", "known_error": "In our tests on 74 crystals, 83 quadrupole couplings of various elements lay typically 10% from the measured ones, and within 25% four times in five, though small ones can be far off."}, "notes": ["The gradients are for atoms at rest. Vzz is the tensor's principal value of largest size. A coupling is the size of eQVzz/h, for the isotope's tabulated quadrupole moment Q (Stone, IAEA, INDC(NDS)-0833, 2021). A site's number counts its element's sites in the structure's order.", "Spin–orbit coupling is left out, which can move the gradients at and beside Tl. In our tests it moved some heavy elements' by next to nothing, and Bi's in Bi₂Se₃ by over half.", "We haven't compared a gradient at Tl1 and Tl2 with measurement, so the known error doesn't cover it.", "The remaining notes are on the crystal's structure and ground state.", "Without spin–orbit coupling, the gap in r²SCAN of a halide of Tl or Pb is typically about 10% too narrow.", "With spin–orbit coupling a gap in r²SCAN is usually too narrow, so it needn't be nearer the real one than the gap without."], "structure": {"cell": {"a": 4.109, "c": 22.208}, "sites": [["Tl", "2a", 0, 0, 0], ["Tl", "4e", 0, 0, 0.186], ["Zn", "4e", 0, 0, 0.4071], ["F", "2b", 0, 0, 0.5], ["F", "4e", 0, 0, 0.3175], ["F", "8g", 0, 0.5, 0.0935]], "relaxed_in": "r²SCAN", "starting_structure": "a calculated one, made by putting other elements into a structure from the Materials Project or the Crystallography Open Database and relaxing it with the learned potential PET-OMat"}, "values": {"sites": {"Tl1": {"Vzz_1e21_V_per_m2": 0.38, "asymmetry": 0.0}, "Tl2": {"Vzz_1e21_V_per_m2": 0.78, "asymmetry": 0.0}, "Zn": {"Vzz_1e21_V_per_m2": -1.71, "asymmetry": 0.0, "Vzz_axis": "along c (towards a neighbouring F)", "isotope": "67Zn", "quadrupole_coupling_size_MHz": 5.03, "highest_NQR_line_MHz": 1.51}, "F1": {"Vzz_1e21_V_per_m2": 9.24, "asymmetry": 0.0}, "F2": {"Vzz_1e21_V_per_m2": 4.96, "asymmetry": 0.0}, "F3": {"Vzz_1e21_V_per_m2": 8.37, "asymmetry": 0.05}}}, "ground_state": {"method": "r²SCAN", "program": "dft", "energy_above_hull_meV_per_atom": 0, "magnetic_order": "none"}, "run_times": {"this_property": ["r²SCAN single point with electric field gradients (12 atoms, 243 k-points): 12 s on 4 vCPUs (Intel Xeon)."]}}